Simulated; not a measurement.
{"formula": "La4CO2S", "space_group": "P2/m", "property": "optical response and colour of a metal", "method": {"name": "r²SCAN", "program": "dft", "known_error": "In our tests on 21 metals, its reflectance near 633 nm missed the measured one by 4 percentage points in the median, but by 19 to 28 in copper, TiN and AuAl₂, and in an earlier test by 38 in VN."}, "notes": ["The spectrum is that of independent particles, without local fields or spin–orbit coupling. The free electrons' damping isn't calculated, but taken as 0.1 eV. The transitions between bands are smeared by 0.1 eV, and their lifetimes, which would smooth peaks and dips, are left out.", "A reflectance is a flat surface's at normal incidence, and the colour is that of its mirror reflection in daylight. They and ε are means over polarisations. The film is free-standing and has that mean ε, and the sunlight is AM1.5G. The sphere is far smaller than the wavelength, and a value for a range is a mean over photon energy. The dip is the lowest clear local minimum from 390 to 750 nm, and its place is only rough.", "r²SCAN misplaces the f levels of La, so the transitions from or to them are unreliable.", "The lowest plasmon is taken as the first energy at which ε₁ rises through zero with an ε₂ under 2, or under 5 if that zero is sharp. The strongest peak of energy loss can lie far higher. Over 8 eV ε₁ often grazes zero, so the plasmon can be many eV wide, and another zero could have counted. Its energy hasn't been tested against measurement."], "structure": {"cell": {"a": 6.55, "b": 3.85, "c": 6.775, "beta": 109.66}, "sites": [["La", "2m", 0.2666, 0, 0.7747], ["La", "2n", 0.2591, 0.5, 0.238], ["C", "1a", 0, 0, 0], ["O", "1e", 0.5, 0.5, 0], ["O", "1g", 0.5, 0, 0.5], ["S", "1f", 0, 0.5, 0.5]], "relaxed_in": "r²SCAN", "starting_structure": "a calculated one from the Alexandria database"}, "values": {"unscreened_plasma_energy_of_free_electrons_eV": 4.11, "least_unscreened_plasma_energy_over_polarisations_eV": 3.75, "polarisation_of_plasmon_and_onset": "in the direction in which the crystal conducts best", "lowest_plasmon_eV": 12.54, "interband_onset_eV": null, "reflectance_percent": {"450 nm": 17, "550 nm": 18, "633 nm": 30, "650 nm": 31}, "permittivity_at_633_nm": {"ε1": -0.2, "ε2": 4.2}, "dip_in_reflectance": {"wavelength_nm": 420, "reflectance_percent": 15}, "interband_ε2": {"0.5 eV": 15, "0.75 eV": 5.5, "1 eV": 4.5, "1.25 eV": 4.2, "1.5 eV": 4.8, "2 eV": 3.8, "3 eV": 2.7, "5 eV": 4.2}, "plasmonic_quality_−ε1/ε2_at_633_nm": 0.05, "colour_CIELAB": {"L*": 52, "a*": 11, "b*": 8, "C*": 13}, "sunlight_absorbed_by_an_opaque_piece_percent": 57, "daylight_through_a_10_nm_film_percent": 70, "width_of_hyperbolic_range_eV": 0.0, "absorption_of_a_small_sphere_in_water_um2_per_um3": {"400 to 700 nm": 22, "700 to 1350 nm": 21}, "mean_interband_ε2_from_800_to_2500_nm": 5.5}, "ground_state": {"method": "r²SCAN", "program": "dft", "energy_above_hull_meV_per_atom": 91, "magnetic_order": "none"}, "notes_on_the_results": {"notes": ["The free electrons' plasma energy is 4.11 eV (4.5 nearly perpendicular to the bc plane, 4.1 along b and 3.8 at 7° from c). The plasmon is given for light polarised in the direction in which the crystal conducts best. That polarisation's ε₁ first rises through zero at 1.51 eV, but with an ε₂ of 4.6 that is too damped to count as a plasmon. With such a loss a zero counts only if its width is under a fifth of its energy, and this one's width is 0.99 eV. The lowest zero that is sharp, or has little loss, is the plasmon at 12.54 eV.", "Up to 8 eV, the mean ε₂ of the transitions between bands has a local peak of 7.6 at 6.4 eV. For light polarised in the direction in which the crystal conducts best, the ε₂ of the transitions between bands is already over 1 at 0.3 eV, the lowest energy that is looked at, so no onset is given. A clear window, in which it stays under 1 just above the plasmon, is looked for only where the plasmon lies under 5 eV.", "At 633 nm, by axis, ε is −0.57 + 4.5i at 14° from c, −0.47 + 3.9i along b and 0.43 + 4.4i at 33° from a. Depending on the polarisation, the reflectance runs from 28 to 32%, a contrast of 4 points.", "Between 0.5 and 5 eV, a small sphere of it in water absorbs with its most prominent peak at 1.33 eV, where its cross-section for each volume is 31 μm² per μm³ and ε is −3.4 + 3.1i for the polarisation that absorbs most. The sphere's plasmon needs ε₁ near −3.5 and a small ε₂.", "From 1.85 eV to 2.07 eV, ε₁ is negative for one polarisation and positive for another, and that is the widest of several such stretches. But to count as hyperbolic it has to be larger in size than ε₂ in both, and no such range is 0.05 eV wide. Within that stretch it comes nearest at 1.97 eV, where ε is −0.51 + 4.4i at 14° from c and 0.48 + 4.3i at 34° from a."]}, "run_times": {"this_property": ["r²SCAN single point with independent-particle optics (8 atoms, 384 k-points, 192-point k-mesh for the optics, 129 bands, k·p interpolation between the k-points): 2.3 min on 4 vCPUs (AMD EPYC)."]}}